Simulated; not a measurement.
{"formula": "As2Te3", "space_group": "C2/m", "property": "point defect", "of": {"defect": "N on Te's site", "site": ["Te", "4i", 0.1284, 0, 0.9681]}, "method": {"name": "r²SCAN+rVV10 supercell at one k-point, searched from several starting structures in PBEsol, corrected for its size, and set against HSE06's band edges", "program": "VASP 6.6.1, with our DFT code for the band edges and the permittivity, and pydefect 0.10.1 for the correction", "known_error": "Twenty-four acceptors' levels were 0.26 eV from measured ones on average, and mostly too deep; formation energies were 0.5 eV off for Schottky and Frenkel pairs, nearly all in halides, and a like calculation of neutral oxygen vacancies was 0.8 eV off."}, "notes": ["Only the nearest neighbours are listed, so longer bonds may be left out. An element's sites are numbered in the order in which the structure lists them.", "The remaining notes are on the crystal's structure and ground state.", "Without spin–orbit coupling, a narrow gap in r²SCAN+rVV10 of a compound of Sb, Te, Hg or Tl can be too wide as well as too narrow.", "With spin–orbit coupling a gap in r²SCAN+rVV10 is usually too narrow, so it needn't be nearer the real one than the gap without."], "caution": "Some of these results are doubtful; see the notes after them.", "values": {"stable_charges": null, "transition_levels": null, "formation_energy_with_fermi_level_at_valence_band_top_eV": null, "formation_energy_with_fermi_level_in_mid_gap_eV": null}, "structure": {"cell": {"a": 14.624, "b": 4.022, "c": 9.994, "beta": 94.77}, "sites": [["As", "4i", 0.1179, 0, 0.4386], ["As", "4i", 0.295, 0, 0.8586], ["Te", "4i", 0.1284, 0, 0.9681], ["Te", "4i", 0.2787, 0, 0.336], ["Te", "4i", 0.465, 0, 0.712]], "relaxed_in": "r²SCAN+rVV10", "starting_structure": "a measured one from the Crystallography Open Database"}, "ground_state": {"method": "r²SCAN+rVV10", "program": "our DFT code", "energy_above_hull_meV_per_atom": 0, "magnetic_order": "none"}, "notes_on_the_results": {"notes": ["Charges from +1 to −1 were calculated, in a supercell of 50 atoms whose images lie 10.0 Å apart. There, at one mean-value k-point, away from Γ, VASP relaxed 45 defect structures with PBEsol, and then, with r²SCAN+rVV10, the best at each charge that the defect held. A relaxation stops, often at its first step in the second functional, once it is predicted to gain under 4 meV more in the first or 8 meV in the second, and that gain is counted. One that runs out of steps may have up to 50 meV left. The size correction (after Kumagai and Oba) uses a static permittivity of 21 to 137 by axis. Each of three sites of Te had its own search through the charges. The numbers here are for the site Te1, on which the defect costs least in PBEsol at a charge of −1.", "The band edges are HSE06's, by our DFT code, 0.8 eV apart. Aligned by the mean electrostatic potential, HSE06's valence-band top lies 0.13 eV below r²SCAN+rVV10's, and its conduction-band bottom 0.11 eV above r²SCAN+rVV10's, whose gap is 0.52 eV with the supercell's settings. These values leave out spin–orbit coupling, which narrows the ground state's gap by 0.14 eV. Unless it is said below, a deep level stays put while those edges move, so its depth changes by that edge's shift.", "The defect's levels aren't settled, since at a charge of 0 the whole cell rearranged. Started from the same rearrangement, the perfect supercell gains nothing that matters in PBEsol, so the rearrangement is the defect's own, and reaches too far for this cell.", "The study goes on without counting those runs of the defect, so none of the numbers below is settled. As the Fermi level rises through the gap, the defect's charge goes from 0 to −1. (0/−1) isn't settled: at a charge of 0, a state that holds its hole may be missing. It isn't known whether the defect can turn positive.", "At a charge of −1, it has 3 As at 1.90 to 1.97 Å, where Te had 3 As at 2.75 to 2.82 Å, and lies 1.0 Å off the site.", "Formation energy, not settled: 2.69 eV with the Fermi level in mid-gap (3.06 eV or less at the valence-band top and 2.31 eV at the conduction-band bottom), under the conditions of growth that favour the defect most, with chemical potentials, counted from the elements at 0 K, of −1.03 eV for N and −0.01 eV for Te, in equilibrium with elemental As and N₂ gas at 1000 K and 1 bar.", "At a charge of +1, 0 and −1 at least one starting structure didn't settle, or rearranged the whole cell, and is left out.", "The levels on the other sites are only for information, and are from r²SCAN+rVV10's energies, counted from HSE06's valence-band top. On Te2 it costs 0.06 eV less in mid-gap, and has (0/−1) shallow, under 0.01 eV from the valence-band top by a hydrogen-like model. On Te3 it costs 0.07 eV more in mid-gap, and has (0/−1) shallow, under 0.01 eV from the valence-band top by a hydrogen-like model.", "These further numbers aren't settled. Another state at a charge of 0 isn't counted, since the whole cell rearranged. If it is counted, then by r²SCAN+rVV10's own states, at +1, 0 and −1, (0/−1) lies 0.70 eV inside the valence band, and the uncounted state at a charge of 0 misses being stable by 0.70 eV. A carrier in a wide orbital is counted from its band edge there, and moves with it from r²SCAN to HSE06. The energy of so spread an electron depends on the cell. At its one k-point, the perfect crystal's lowest empty level lies 0.10 eV above the conduction-band bottom."]}, "run_times": {"this_property": ["Our DFT code, r²SCAN single point, 2 runs (10 atoms): 6 s (40 k-points) and 16 s (120 k-points) on 4 vCPUs.", "Our DFT code, r²SCAN single point with band energies, 2 runs (10 atoms, 96 k-points): 3 s (bands at 26 k-points) and 3 s (bands at 141 k-points) on one H100 GPU.", "Our DFT code, r²SCAN single point with band energies, 2 runs (10 atoms, 96 k-points): 7 s (bands at 86 k-points) and 7 s (bands at 70 k-points) on 16 vCPUs (AMD EPYC).", "Our DFT code, r²SCAN single point with band energies (10 atoms, 81 k-points, bands at 4 k-points): 10 s on 4 vCPUs (Intel Xeon 6975P-C).", "Our DFT code, HSE06 single point with band energies (10 atoms, 60 k-points, bands at 12 k-points): 4.5 min on 16 vCPUs (AMD EPYC).", "Our DFT code, r²SCAN DFPT Γ-point phonons, permittivity and Born charges with their ground state (10 atoms, 120 k-points, 1,120-point k-mesh for the density and further k-points of its own for the field's response): 12 s on one H100 GPU.", "pydefect, finite-size charge corrections, 39 runs: 2 to 5 s each on 4 vCPUs (AMD EPYC), summing to 1.9 min.", "Its runs, timed or not, include those on the perfect crystal, and any on an element, but not those behind its hull of competing phases."]}}